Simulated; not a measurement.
{"formula": "KBi3O4Cl2", "space_group": "Cmcm", "property": "spin–orbit splittings at the band edges", "method": {"name": "r²SCAN with spin–orbit coupling", "program": "dft", "known_error": "In our tests on 11 semiconductors with no atom heavier than tellurium, r²SCAN's split-off energies were typically 5% under the measured ones (in Carrier and Wei, arXiv:cond-mat/0403409), while its gaps are usually too narrow, and its spin splittings have had only one test against measurement (Sakano et al., arXiv:1205.3005)."}, "notes": ["The bands, and so the gap, were made self-consistent with spin–orbit coupling, with no atom moved.", "The crystal has an inversion, which with time reversal keeps every level twofold, so no band's spins are split.", "Coordinates of k are in the reciprocal axes of the conventional cell.", "The remaining notes are on the crystal's structure and ground state.", "With spin–orbit coupling a gap in r²SCAN is usually too narrow, so it needn't be nearer the real one than the gap without."], "structure": {"cell": {"a": 5.581, "b": 12.748, "c": 11.09}, "sites": [["K", "4c", 0, 0.1185, 0.25], ["Bi", "4c", 0, 0.838, 0.25], ["Bi", "8f", 0, 0.3373, 0.0061], ["O", "16h", 0.2354, 0.2455, 0.6191], ["Cl", "4a", 0, 0, 0], ["Cl", "4c", 0, 0.4861, 0.25]], "relaxed_in": "r²SCAN", "starting_structure": "a guess, made by putting other elements into another crystal's structure, and relaxing or resizing it with learned potentials"}, "values": {"r²SCAN_gap_without_the_coupling_eV": 3.07, "r²SCAN_gap_with_the_coupling_eV": 2.81, "valence_top_at": "near k = (0.19, 0, 0)", "conduction_bottom_at": "Γ", "valence_spin_splitting_meV": 0, "valence_spin_splitting_coefficient_α_eV_Å": 0, "conduction_spin_splitting_meV": 0, "conduction_spin_splitting_coefficient_α_eV_Å": 0}, "ground_state": {"method": "r²SCAN", "program": "dft", "energy_above_hull_meV_per_atom": 0, "magnetic_order": "none"}, "notes_on_the_results": {"notes": ["Without the coupling, neither edge is a threefold level that lies clear of the other bands, so no split-off energy is given.", "The remaining notes are on the crystal's structure and ground state.", "Without spin–orbit coupling, a wide gap in r²SCAN of an oxide of Bi is typically within about 10% of the measured edge of absorption."]}, "run_times": {"this_property": ["r²SCAN+SOC single point with band energies (20 atoms, 24 k-points, with a search for the band edges over many further k-points): 34 s on 16 vCPUs (Intel Xeon)."]}}